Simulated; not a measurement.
{"formula": "W2Mn3Co", "space_group": "R-3m", "property": "magnetic ground state among collinear orders", "method": {"name": "r²SCAN", "program": "dft", "known_error": "On metals of V to Ni other than oxides and halides in our tests, it told rightly whether a magnet has a net moment or is an antiferromagnet in 82 of 96, made strong magnets' net moments 14% too large on average, and gave moments to 13 of 22 that have no magnetic order. Its competing phases and elements may have used any of our builds. Put on one zero, their energies agreed within 0.13 meV per atom in nine of ten, but about one magnetic run in fifty ended in another state."}, "notes": ["The moments are spins alone, and a site's is that within a sphere whose radius is about 0.4 of its atom's shortest bond.", "The values with spin–orbit coupling rest on a further run, with no atom moved and the spins started along c. All the others leave it out.", "Moments that are too large can reverse the polarisation's sign, as they do in iron.", "r²SCAN puts the magnetic metals Cr, Fe and Co too low in energy beside many of their compounds, so one that has been made can seem unstable, most of all where that element is among its competing phases.", "In our tests r²SCAN made most magnetic metals' net moments too large, a few by over half. A weak moment can be several times too large, and even a large one may not be real."], "caution": "Some of these results are doubtful; see the notes after them.", "structure": {"cell": {"a": 4.754, "c": 11.72}, "sites": [["W", "6c", 0, 0, 0.3745], ["Mn", "9d", 0.5, 0, 0.5], ["Co", "3a", 0, 0, 0]], "relaxed_in": "r²SCAN", "starting_structure": "a calculated one from the Alexandria database"}, "values": {"magnetic_order": "ferrimagnetic", "kind_of_order_is_decided_in_this_method": true, "net_moment_μB_per_formula_unit": 2.12, "magnetisation_T": 0.32, "site_moments_μB": {"W": -0.09, "Mn": [2.26, -2.67], "Co": 0.51}, "spin_polarisation_at_fermi_level_percent": -26, "with_spin_orbit": {"sizes_of_spin_moments_μB": {"Mn": {"from": 2.25, "to": 2.68}, "Co": 0.57}, "net_spin_moment_μB_per_formula_unit": 2.15}, "without_it_on_the_same_k_points": {"sizes_of_spin_moments_μB": {"Mn": {"from": 2.26, "to": 2.67}, "Co": 0.53}, "net_spin_moment_μB_per_formula_unit": 2.14}, "list_of_orders": [{"order": "the ground state's order (spins opposed in 1/3 of the Co–Mn pairs at 2.36 Å and 2/3 of the Mn–Mn pairs at 4.05 Å)", "energy_meV_per_magnetic_atom": -55}, {"order": "spins opposed in 1/6 of the Co–Mn pairs at 2.36 Å and 1/3 of the Mn–Mn pairs at 4.05 Å (1.3 μB on Co)", "energy_meV_per_magnetic_atom": -42}, {"order": "spins opposed in 1/3 of the Co–Mn pairs at 2.36 Å and 1/3 of the Mn–Mn pairs at 4.05 Å (1.0 μB on Co)", "energy_meV_per_magnetic_atom": -14.8}, {"order": "parallel spins (1.5 μB on Co)", "energy_meV_per_magnetic_atom": 0}]}, "ground_state": {"method": "r²SCAN", "program": "dft", "energy_above_hull_meV_per_atom": 211}, "notes_on_the_results": {"notes": ["By their coarse meshes of k-points, the list's energies can be several meV off.", "The polarisation is averaged over about 0.1 eV, and is negative since it favours the minority spin.", "Spins are opposed in 2/3 of the Mn–Mn pairs at 2.38 Å and in 1/3 of the Co–Mn pairs at 2.39 Å.", "This is the lowest state found from 15 collinear starts. The list's distances and energies, per Mn or Co atom, are from rougher runs with fewer k-points, on the structure relaxed from parallel spins. With the two compared states relaxed and with the full k-points, this state lies 83 meV per Mn or Co atom below parallel spins. The list leaves out further states, from −6.1 up.", "By our own fit to the orders' energies, the couplings compete. So a non-collinear order, which this search leaves out, is likely to be lower.", "In its magnetic order, a distortion strains the crystal by up to 0.9% and shifts atoms by up to 0.01 Å, which is averaged out in the structure that is given."]}}